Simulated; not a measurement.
{"formula": "Y3Mg", "space_group": "Immm", "property": "electric field gradients and quadrupole couplings", "method": {"name": "r²SCAN", "program": "dft", "known_error": "In our tests on 74 crystals, 83 quadrupole couplings of various elements lay typically 10% from the measured ones, and within 25% four times in five, though small ones can be far off."}, "notes": ["The gradients are for atoms at rest. Vzz is the tensor's principal value of largest size. A coupling is the size of eQVzz/h, for the isotope's tabulated quadrupole moment Q (Stone, IAEA, INDC(NDS)-0833, 2021). A site's number counts its element's sites in the structure's order."], "caution": "Some of these results are doubtful; see the notes after them.", "values": {"sites": {"Y1": {"Vzz_1e21_V_per_m2": -4.91, "asymmetry": 0.21}, "Y2": {"Vzz_1e21_V_per_m2": 8.21, "asymmetry": 0.15}, "Mg": {"Vzz_1e21_V_per_m2": 0.13, "asymmetry": 0.75, "Vzz_axis": "along c", "isotope": "25Mg", "quadrupole_coupling_size_MHz": 0.646, "highest_NQR_line_MHz": 0.178}}}, "structure": {"cell": {"a": 3.884, "b": 5.445, "c": 11.543}, "sites": [["Y", "2a", 0, 0, 0], ["Y", "4j", 0.5, 0, 0.2754], ["Mg", "2c", 0.5, 0.5, 0]], "relaxed_in": "r²SCAN", "starting_structure": "a calculated one from the Alexandria database"}, "ground_state": {"method": "r²SCAN", "program": "dft", "energy_above_hull_meV_per_atom": 34, "magnetic_order": "none"}, "notes_on_the_results": {"notes": ["At Y1 and Y2, a coarser mesh of k-points may change the gradient by up to a quarter, or by 0.04 × 10²¹ V/m² where it is small."]}, "run_times": {"this_property": ["r²SCAN single point with electric field gradients, 2 runs (4 atoms): 10 s (3,087 k-points) and 17 s (8,232 k-points) on 16 vCPUs (AMD EPYC)."]}}